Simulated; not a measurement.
{"formula": "K2Y2NpS6", "space_group": "C2/m", "property": "magnetic ground state among collinear orders", "method": {"name": "r²SCAN+rVV10", "program": "dft", "known_error": "On compounds of Ce, Yb and the actinides in our tests, it told rightly whether a magnet has a net moment or is an antiferromagnet in 29 of 41, and gave moments to 30 of 43 that have no magnetic order."}, "notes": ["The moments are spins alone, and a site's is that within a sphere whose radius is about 0.4 of its atom's shortest bond.", "The values with spin–orbit coupling rest on a further run, with no atom moved and the spins started along c. All the others leave it out. A small change in an actinide's spin doesn't show that the coupling matters little.", "A partly filled 5f shell has several states in r²SCAN, and a calculation can end in one that is up to 0.1 eV per atom above the lowest, with another gap and another ranking of the magnetic orders.", "The moments on neptunium are the spins alone, without the orbital moment, which opposes the spin and is usually as large or larger. The real moments on neptunium, and their order, may be quite different, or they may vanish.", "r²SCAN puts the filled 5f levels of neptunium too high and the empty ones too low, so the real gap may be much wider than r²SCAN's.", "With spin–orbit coupling a gap in r²SCAN+rVV10 is usually too narrow, so it needn't be nearer the real one than the gap without.", "The nearest spins form triangles, whose three spins can't all be opposed. So a non-collinear order, which this search leaves out, may be lower."], "caution": "Some of these results are doubtful; see the notes after them.", "structure": {"cell": {"a": 6.928, "b": 11.978, "c": 7.736, "beta": 107.57}, "sites": [["K", "4g", 0, 0.1689, 0], ["Y", "4h", 0, 0.3339, 0.5], ["Np", "2c", 0, 0, 0.5], ["S", "4i", 0.2597, 0, 0.301], ["S", "8j", 0.2304, 0.1652, 0.6989]], "relaxed_in": "r²SCAN+rVV10", "starting_structure": "a calculated one from the Alexandria database"}, "values": {"magnetic_order": "antiferromagnetic", "kind_of_order_is_decided_in_this_method": true, "net_moment_μB_per_formula_unit": 0.0, "site_moments_μB": {"Np": [2.93, -2.93]}, "with_spin_orbit": {"sizes_of_spin_moments_μB": {"Np": 2.77}}, "without_it_on_the_same_k_points": {"sizes_of_spin_moments_μB": {"Np": 2.93}}, "list_of_orders": [{"order": "the ground state's order (spins opposed in 2/3 of the Np–Np pairs at 6.92 Å and none at 7.74 Å)", "energy_meV_per_magnetic_atom": -0.8}, {"order": "spins opposed in 2/3 of the Np–Np pairs at 6.92 Å and all at 7.74 Å", "energy_meV_per_magnetic_atom": -0.7}, {"order": "spins opposed in none of the Np–Np pairs at 6.92 Å and all at 7.74 Å", "energy_meV_per_magnetic_atom": -0.1}, {"order": "parallel spins", "energy_meV_per_magnetic_atom": 0}]}, "ground_state": {"method": "r²SCAN+rVV10", "program": "dft", "energy_above_hull_meV_per_atom": 15}, "notes_on_the_results": {"notes": ["By their coarse meshes of k-points, the list's energies can be several meV off.", "The lowest orders that were compared lie within 1 meV per magnetic atom of each other, so in this method the crystal would order only below about 10 K, if at all, unless other pairs of spins couple more strongly.", "Spins are opposed in 2/3 of the Np–Np pairs at 6.92 Å and in none at 7.74 Å. The spins form alternating (010) layers, 6.0 Å apart. With its spins parallel, the net moment is 3.00 μB per formula unit, which counts the spin outside the spheres too.", "This is the lowest state found from seven collinear starts. The list's distances and energies, per Np, are from rougher runs with fewer k-points, on the structure relaxed from parallel spins. With the full k-points, and relaxed only where that promised a gain, this state lies 0.5 meV per Np below parallel spins. Relaxing this order promised next to no gain, so its structure is the one to which the parallel start relaxed. The list leaves out the state without moments, which lies at +2288."]}}